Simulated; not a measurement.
{"formula": "Hf2AuAl", "space_group": "P4/mmm", "property": "Mössbauer parameters", "of": {"nucleus": "197Au"}, "method": {"name": "r²SCAN", "program": "dft", "known_error": "Those of linear gold(I) were 11 to 38% too small, and those of square-planar gold(III) up to 1.9 mm/s off, most of all where the measured one is near zero."}, "notes": ["Spin–orbit coupling is left out, which can move the gradients at and beside Hf and Au. In our tests it moved some heavy elements' by next to nothing, and Bi's in Bi₂Se₃ by over half.", "The line was fitted to shifts from −1.47 to +2.45 mm/s, so one outside that range may be further off."], "structure": {"cell": {"a": 3.039, "c": 8.125}, "sites": [["Hf", "2g", 0, 0, 0.251], ["Au", "1c", 0.5, 0.5, 0], ["Al", "1d", 0.5, 0.5, 0.5]], "relaxed_in": "r²SCAN", "starting_structure": "a calculated one from the Alexandria database"}, "values": {"sites": {"Au": {"isomer_shift_mm_per_s": null, "quadrupole_splitting_mm_per_s": -1.87, "Vzz_1e21_V_per_m2": -17.7, "asymmetry": 0, "Vzz_axis": "along c"}}}, "ground_state": {"method": "r²SCAN", "program": "dft", "energy_above_hull_meV_per_atom": 96, "magnetic_order": "none"}, "notes_on_the_results": {"notes": ["The parameters are for atoms at rest. Velocities are for the γ ray of 77.3 keV. The splitting has the sign of eQVzz, for the ground level's tabulated quadrupole moment Q of +547 mb (Stone, IAEA, INDC(NDS)-0833, 2021).", "At Au the isomer shift comes out as +4.68 mm/s.", "By Löwdin's projections in the DFT code, Au's d orbitals hold 9.53 electrons, and dxy + dx²−y² − (dxz + dyz)/2 − dz² is +0.05, with z along the axis of Vzz. These counts move charge from anions to cations, so they compare only between sites with like neighbours, and to about 0.03 electron. A positive imbalance makes Vzz more positive, but uneven p orbitals, which aren't counted, often outweigh it.", "The isomer shift is against a source in Pt, from the density at the nucleus by a straight line that is fitted to the measured shifts of 12 sites. It misses those by nearly a fifth of their range, so the shift isn't given as a value."]}, "run_times": {"this_property": ["r²SCAN single point with electric field gradients (4 atoms, 13,520 k-points): 3.8 min on 4 vCPUs (Intel Xeon).", "r²SCAN single point with electric field gradients on a coarser k-mesh as a check (4 atoms, 5,054 k-points): 19 s on 4 vCPUs (Intel Xeon).", "r²SCAN single point (4 atoms, 2,890 k-points): 29 s on 4 vCPUs (Intel Xeon).", "Together these used 18 vCPU-minutes."]}}